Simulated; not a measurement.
{"conductor": "Ru (hcp)", "space_group": "P6_3/mmc (194)", "shape": "a free-standing wire along [0001]", "atoms_in_the_bare_cut's_repeat": "Ru37", "nominal_diameter_nm_at_r²SCAN's_lattice": 1.22, "series": ["The wires of Ru (hcp) along [0001]", "Conductors' bare wires of about 1.25 nm in diameter"], "about": "The ballistic conductance counts the channels that are open along the current, with the atoms at rest. It's the most that this perfect periodic structure could pass, with ideal contacts, and isn't a resistivity: a real line conducts far less once it's longer than a mean free path, and roughness can scatter its surface's states most.", "method": "Plane-wave PAW DFT in VASP, in r²SCAN, PBEsol and RPBE, at 450 eV, with the datasets Ru_pv, about 11 Å of vacuum and no dipole correction. The structure is r²SCAN's, and in PBEsol and RPBE it's scaled evenly to that method's own bulk volume, without being relaxed again. The self-consistent run, which gives the work function, has a Gaussian smearing of 0.06 eV, and k-points that span 60 Å or more. In its fixed potential we took the bands and their slopes at 45 k-points in r²SCAN, on a mesh that is 3 times as fine near the Fermi level. Our own script then continued each level linearly across its cell of that mesh, found the chemical potential at 300 K, and averaged the number of open channels over the electrons' energies. The bulk's values are calculated likewise, along the same direction. The nominal diameter and cross-section are those of a cylinder that holds the conductor's atoms at the bulk's mean volume for an atom. The excess energy is at 0 K, over as much of the bulk crystal as its atoms make. 1 fΩ m² is 10⁻¹⁵ Ω m², and one quantum is 77.5 µS.", "structure_found_by": "Of the round cuts of about this diameter through the crystal, we took the one that breaks the fewest bonds for its girth, by a count of bonds and not by DFT. It keeps r²SCAN's bulk lattice along its axis, in the shortest repeat. PBEsol relaxed all its atoms, both as cut and from a shaken start with no symmetry. The shaken one ended no lower, to within 10 meV, so r²SCAN then relaxed the other. Longer repeats and other packings weren't searched, so it needn't be the lowest form, and a real wire might reconstruct or break up. r²SCAN's relaxation has 0.1 eV of smearing, and k-points that span 40 Å or more. With those it also tried a start with parallel moments and one with mixed signs. The cell is 0.908 eV lower with moments, so it was relaxed again with them, and the other methods start from those. Each method's final run also started from larger moments, whose state is taken, with no further relaxation, if it's over 3 meV lower. Another magnetic order may be lower still.", "tests": "Our sums gave free electrons' exact conductance within 1% in one, two and three dimensions, but they can miscount at a node or a small gap, usually upwards, unless the mesh there is very fine. Several metals' bulk conductances are within about 1% of those that a second code, our DFT code, gave by another method, and CoSi's and CuAl2's within 3%. A finer mesh moved most tested bulks' by at most about 1%. In six wires, of Cu, Ru, Mo, NiAl, CoSi and NbAs, a cutoff of 600 eV, 5 Å more vacuum or denser k-points in the self-consistent run moved r²SCAN's conductance by at most 1.3%, its excess energy by 0.2% and its work function by 0.09 eV (2%). Two other settings matter more. ", "lab_check": "The conductance hasn't been checked against measurements. The work functions missed our check, on 24 clean faces of ten elements, in films of 1.5 nm or more, against Derry, Kern and Worth's recommended values (as arXiv:1902.07811 quotes them). On average r²SCAN's were 0.28 eV (5.9%) off, PBEsol's 0.20 eV (4.2%) and RPBE's 0.41 eV (8.7%), mostly too low, where our mark was 5%. Their changes between faces were 38 to 43% off, against a mark of 35%, though about 89% had the right sign.", "doubts": ["Some of these results are doubtful; see the notes after them."], "results": {"r²SCAN": {"ballistic_conductance_along": {"[0001]": {"in_quanta_of_2e2_over_h": 9.39, "per_area_of_the_cross_section_per_fOhm_m2": 0.619, "the_bulk's_per_fOhm_m2": 1.68, "over_the_bulk's": 0.368, "quanta_with_the_chemical_potential_shifted_by_eV": {"-0.2": 11.5, "-0.1": 10.7, "+0.1": 8.88, "+0.2": 10.2}, "percent_in_the_up_spin": 54, "conductivity_over_the_bulk's_if_all_states_had_one_lifetime": 0.0972}}, "density_of_states_at_the_chemical_potential_per_eV_and_atom_of_the_conductor": 1.12, "the_bulk's_density_of_states": 0.771, "work_function_eV": 4.5, "excess_energy_eV_per_atom": 0.957, "excess_energy_per_nominal_surface_J_m2": 3.46, "moments_in_the_atoms'_spheres_muB": {"least": -1.23, "most": 1.2, "sum": 2.34}}, "PBEsol": {"lengths_scaled_by": 0.9942, "ballistic_conductance_along": {"[0001]": {"in_quanta_of_2e2_over_h": 11.0, "per_area_of_the_cross_section_per_fOhm_m2": 0.731, "the_bulk's_per_fOhm_m2": 1.69, "over_the_bulk's": 0.432, "quanta_with_the_chemical_potential_shifted_by_eV": {"-0.2": 14.4, "-0.1": 12.7, "+0.1": 12.6, "+0.2": 14.7}, "percent_in_the_up_spin": 51, "conductivity_over_the_bulk's_if_all_states_had_one_lifetime": 0.11}}, "density_of_states_at_the_chemical_potential_per_eV_and_atom_of_the_conductor": 1.51, "the_bulk's_density_of_states": 0.777, "work_function_eV": 4.7, "excess_energy_eV_per_atom": 1.036, "excess_energy_per_nominal_surface_J_m2": 3.79, "moments_in_the_atoms'_spheres_muB": {"least": -0.54, "most": 0.55, "sum": 0.39}, "another_state_of_the_spins": {"from": "larger starting moments", "the_cell's_energy_over_the_state_above_eV": 0.0, "moments_muB": {"least": -0.54, "most": 0.55, "sum": 0.23}}}, "RPBE": {"lengths_scaled_by": 1.0099, "ballistic_conductance_along": {"[0001]": {"in_quanta_of_2e2_over_h": 10.0, "per_area_of_the_cross_section_per_fOhm_m2": 0.648, "the_bulk's_per_fOhm_m2": 1.65, "over_the_bulk's": 0.393, "quanta_with_the_chemical_potential_shifted_by_eV": {"-0.2": 13.3, "-0.1": 12.1, "+0.1": 10.7, "+0.2": 12.6}, "percent_in_the_up_spin": 55, "conductivity_over_the_bulk's_if_all_states_had_one_lifetime": 0.0996}}, "density_of_states_at_the_chemical_potential_per_eV_and_atom_of_the_conductor": 1.46, "the_bulk's_density_of_states": 0.845, "work_function_eV": 4.4, "excess_energy_eV_per_atom": 0.853, "excess_energy_per_nominal_surface_J_m2": 3.02, "moments_in_the_atoms'_spheres_muB": {"least": -0.81, "most": 0.8, "sum": 1.34}}}, "agreement_on_the_conductance_per_area": {"[0001]": {"range_across_methods_as_percent_of_their_mean": 17, "it_is": "below the bulk's in every method"}}, "inside_the_wire": {"about": "In r²SCAN. The shares of the conductance along [0001] weigh each state by its projections on the atoms' spheres, which favour d orbitals.", "a_bond_joins_atoms_of_the_ideal_cut_within_A": 3.17, "percent_of_the_bulk's_bonds_lost": 20, "mean_change_in_a_bond's_length_percent": -1.3, "widest_distance_across_between_nuclei_A": 10.7, "percent_of_atoms_that_lost_a_bond": 65, "percent_of_the_conductance_on_those": 67}, "structure_in_r²SCAN": {"repeat_A": [[4.2646, 0.0, 0.0]], "currents'_directions": {"[0001]": [1.0, 0.0, 0.0]}, "atoms_A": [["Ru", 3.198, 5.578, 9.657], ["Ru", 1.066, 6.919, 8.877], ["Ru", 1.066, 4.229, 8.877], ["Ru", 1.066, 5.574, 11.215], ["Ru", 3.198, 4.216, 7.314], ["Ru", 3.198, 6.945, 7.318], ["Ru", 1.066, 5.578, 6.531], ["Ru", 3.198, 8.283, 9.65], ["Ru", 3.198, 2.866, 9.648], ["Ru", 3.198, 6.923, 12.012], ["Ru", 3.198, 4.224, 12.012], ["Ru", 1.066, 8.281, 11.212], ["Ru", 1.066, 2.866, 11.219], ["Ru", 1.066, 8.268, 6.557], ["Ru", 1.066, 2.88, 6.552], ["Ru", 1.066, 9.61, 8.872], ["Ru", 1.066, 1.539, 8.878], ["Ru", 3.198, 5.572, 4.981], ["Ru", 1.066, 6.91, 13.541], ["Ru", 3.198, 1.614, 7.37], ["Ru", 3.198, 9.54, 7.372], ["Ru", 1.066, 4.239, 13.539], ["Ru", 3.198, 9.619, 11.988], ["Ru", 3.198, 1.528, 11.991], ["Ru", 3.198, 2.917, 5.091], ["Ru", 3.198, 8.227, 5.086], ["Ru", 3.198, 5.573, 14.229], ["Ru", 1.066, 4.292, 4.305], ["Ru", 1.066, 6.862, 4.308], ["Ru", 3.198, 10.862, 9.641], ["Ru", 3.198, 0.288, 9.638], ["Ru", 1.066, 10.852, 11.221], ["Ru", 3.198, 8.204, 14.233], ["Ru", 3.198, 2.948, 14.238], ["Ru", 1.066, 0.3, 11.218], ["Ru", 1.066, 9.556, 13.442], ["Ru", 1.066, 1.594, 13.447]], "their_moments_muB": [-0.01, 0.03, 0.12, -0.07, 0.01, 0.2, -0.01, -0.08, -0.04, 0.08, 0.16, -0.06, -0.02, 0.28, -0.09, -0.1, -0.11, -0.05, 0.21, 0.94, 0.73, 0.21, 0.06, -0.01, -1.21, 1.09, 0.33, -1.18, 1.1, -1.15, -1.18, -1.08, 1.09, 1.05, -1.18, 1.17, 1.14]}, "notes_on_the_results": {"doubts": ["It has moments in r²SCAN, unlike the bulk in these runs. r²SCAN tends to overestimate a metal's moments, so they may be too large or spurious.", "The methods differ by over half on the largest moment, which is part of their spread.", "In PBEsol two starts ended in different states of the spins. "]}, "run_times": ["r²SCAN relaxation of a bulk crystal, in VASP, 2 runs (2 atoms): 24 to 67 s each on 16 vCPUs (AMD EPYC).", "r²SCAN bands of a bulk crystal, in VASP (2 atoms): 178 s on 16 vCPUs (AMD EPYC).", "PBEsol relaxation of a bulk crystal, in VASP, 2 runs (2 atoms): 9 to 29 s each on 16 vCPUs (AMD EPYC).", "PBEsol bands of a bulk crystal, in VASP (2 atoms): 74 s on 16 vCPUs (AMD EPYC).", "RPBE relaxation of a bulk crystal, in VASP, 2 runs (2 atoms): 18 to 44 s each on 16 vCPUs (AMD EPYC, Intel Xeon).", "RPBE bands of a bulk crystal, in VASP (2 atoms): 67 s on 16 vCPUs (AMD EPYC).", "PBEsol relaxation of a wire, in VASP, 2 runs (37 atoms): 1,374 to 1,803 s each on 32 vCPUs (AMD EPYC).", "r²SCAN relaxation of a wire, in VASP, 2 runs (37 atoms): 1,424 to 5,505 s each on 32 vCPUs (AMD EPYC, Intel Xeon).", "r²SCAN single point of a wire, in VASP, 3 runs (37 atoms): 3,005 to 7,514 s each on 32 vCPUs (AMD EPYC, Intel Xeon).", "r²SCAN bands of a wire, in VASP (37 atoms): 14,298 s on 32 vCPUs (AMD EPYC).", "r²SCAN single point of a bulk crystal, in VASP (2 atoms): 27 s on 16 vCPUs (AMD EPYC).", "PBEsol bands of a wire, in VASP (37 atoms): 7,082 s on 32 vCPUs (Intel Xeon).", "PBEsol single point of a wire, in VASP (37 atoms): 2,087 s on 32 vCPUs (AMD EPYC).", "PBEsol single point of a bulk crystal, in VASP (2 atoms): 78 s on 16 vCPUs (AMD EPYC).", "RPBE bands of a wire, in VASP (37 atoms): 10,030 s on 32 vCPUs (AMD EPYC).", "RPBE single point of a wire, in VASP (37 atoms): 2,534 s on 32 vCPUs (AMD EPYC).", "RPBE single point of a bulk crystal, in VASP (2 atoms): 18 s on 16 vCPUs (AMD EPYC)."]}